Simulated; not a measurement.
{"formula": "Ca2Fe2Si2N", "space_group": "C2/m", "property": "magnetic ordering temperature, exchange couplings and magnons", "method": {"name": "r²SCAN linear response, with a classical Monte Carlo", "program": "The DFT code and UppASD 6.0.2"}, "notes": ["These values belong to the calculated collinear order, which may well not be the real one, and another order would have others.", "The spins are turned slightly, with all the electrons free to relax, and the energy is mapped on E = −Σ J e·e over pairs of unit vectors, so a positive J favours parallel spins.", "The response is on a k-mesh of 486 points, with 152 empty bands and a smearing of 0.1 eV.", "The model leaves out anisotropy, which can hold a collinear order against a small gain.", "The Curie–Weiss temperature is much rougher than an ordering temperature, and can have the wrong sign where couplings compete.", "A coupling's neighbours are the number of such pairs that an atom of its first site has, on average.", "The remaining notes are on the crystal's structure and ground state.", "r²SCAN can give a metal moments that are too large, or that the real one lacks, and can choose the wrong order."], "caution": "Some of these results are doubtful; see the notes after them.", "structure": {"cell": {"a": 10.853, "b": 3.913, "c": 6.983, "beta": 130.63}, "sites": [["Ca", "4i", 0.4363, 0, 0.7131], ["Fe", "4i", 0.1974, 0, 0.0879], ["Si", "4i", 0.1496, 0, 0.7042], ["N", "2a", 0, 0, 0]], "relaxed_in": "r²SCAN", "starting_structure": "a calculated one, made by putting other elements into a structure from the Materials Project or the Crystallography Open Database and relaxing it with the learned potential PET-OMat"}, "values": {"neel_temperature_K": null, "mean_field_temperature_K": null, "curie_weiss_temperature_K": -933, "model_keeps_the_order": false, "magnon_bandwidth_meV": null, "mean_spins_with_what_they_induce_μB": {"Fe": 2.17}, "chief_couplings": [{"pair": "Fe–Fe", "distance_Å": 2.91, "neighbours": 1, "spins": "opposed", "J_meV": -32.0}, {"pair": "Fe–Fe", "distance_Å": 2.91, "neighbours": 1, "spins": "parallel", "J_meV": -13.6}, {"pair": "Fe–Fe", "distance_Å": 3.61, "neighbours": 1, "spins": "opposed", "J_meV": -190.4}, {"pair": "Fe–Fe", "distance_Å": 3.91, "neighbours": 2, "spins": "opposed", "J_meV": -9.0}, {"pair": "Fe–Fe", "distance_Å": 5.2, "neighbours": 1, "spins": "parallel", "J_meV": 11.5}, {"pair": "Fe–Fe", "distance_Å": 5.72, "neighbours": 2, "spins": "parallel", "J_meV": 6.8}, {"pair": "Fe–Fe", "distance_Å": 5.72, "neighbours": 2, "spins": "opposed", "J_meV": -1.0}, {"pair": "Fe–Fe", "distance_Å": 5.77, "neighbours": 2, "spins": "parallel", "J_meV": -5.0}, {"pair": "Fe–Fe", "distance_Å": 5.77, "neighbours": 2, "spins": "opposed", "J_meV": -3.2}, {"pair": "Fe–Fe", "distance_Å": 6.51, "neighbours": 1, "spins": "opposed", "J_meV": 13.0}, {"pair": "Fe–Fe", "distance_Å": 6.51, "neighbours": 1, "spins": "opposed", "J_meV": -0.2}]}, "ground_state": {"method": "r²SCAN", "program": "dft", "energy_above_hull_meV_per_atom": 106, "magnetic_order": "antiferromagnetic"}, "notes_on_the_results": {"notes": ["In this calculation it is a metal.", "All of one atom's couplings add up to: Fe +224 meV. In such a sum each counts as positive where it favours this order. The model fades them out between 7 and 14 Å, and each sum is of the faded ones, though the chief couplings are given whole. Pairs that the crystal's symmetry relates have different couplings in this order, which no Heisenberg model on a rigid lattice would give. The couplings are therefore averaged, and then add up to: Fe +198 meV. In the model, parallel spins lie 220 meV per spin above this order, with the structure held.", "Cooled in UppASD, the model ends in a spiral or canted state, 16 meV per spin below this order. That gain is 13.8% of the cooled state's energy. In that state the Fe–Fe pairs at 2.91 Å that are parallel in this order have a mean cosine of −0.56, and the Fe–Fe pairs at 5.77 Å that are opposed in this order have a mean cosine of +0.55. That is for the averaged couplings. With those that were calculated, a small turn lowers this order's energy.", "In a classical Monte Carlo (UppASD) the cooled state orders at 174 K, against 888 K in mean field. Since that state isn't the collinear order that was calculated, neither of its temperatures is given as a value. Couplings from small turns may not hold so far from the calculated order, so they suggest only that turning some spins would lower it.", "The remaining notes are on the crystal's structure and ground state.", "In its magnetic order, a distortion strains the crystal by up to 0.3% and shifts atoms by up to 0.01 Å, which is averaged out in the structure that is given."]}, "run_times": {"this_property": ["r²SCAN single point (14 atoms, 75 k-points, spin-polarised, light settings): 6 s on 16 vCPUs (AMD EPYC).", "r²SCAN single point with exchange couplings (14 atoms, 486 k-points, spin-polarised): 86 min on 16 vCPUs (AMD EPYC).", "UppASD, classical Heisenberg Monte Carlo temperature scan with the model's ground state (4 spins and 410 couplings per cell, supercells of some thousands of spins): 2.5 min on 16 vCPUs (AMD EPYC).", "Together these used 24 vCPU-hours."]}}